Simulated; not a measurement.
{"step": "Ti(NH2)F4* → Ti(NH2)F3* + F*", "face": "TiN(100)", "about": "Part of a network of reactions for the thermal atomic layer deposition of TiN on itself. The slab was cut from the crystal at rev-vdW-DF2's lattice (a = 4.230 Å), and is 6.4 Å thick, with its lowest 50% of atoms held and N and Ti outermost. In rev-vdW-DF2 it had the lowest surface energy of 6 endings with the film's own formula, of 6 low-index faces that aren't polar, each in its smallest cell. In rev-vdW-DF2's tests of this slab with Cl, CO and an adatom, a finer k-mesh than the energies' moved an energy of adsorption by up to 0.03 eV (1.4%), a wider cell (where the site was the same) by 0.010 eV (0.5%), and more held layers by 0.12 eV (6.2%), where the percentages are of those energies' mean size. Its low work function can bring the program's warning of density in the vacuum, but 7.5 Å more vacuum moved the energies of NH₃, NH₂ and Br by under 0.001 eV (0.1% of their binding). Vibrations are taken on a rigid slab, so by the reduced mass the stretch of a bond to one of its N, other than H's, can be a quarter or more too low.", "method": "Plane-wave PAW DFT in our DFT code. rev-vdW-DF2 made the structures and vibrations, from starts that learned potentials proposed, and r²SCAN+rVV10, optB88-vdW and RPBE are single points on those structures. optB88-vdW is close kin to rev-vdW-DF2, so their agreement shows little, and RPBE has no dispersion, so it binds large fragments too weakly. A star marks what is adsorbed. Each fragment is alone in its cell on a clean face, where a film that grows is crowded and rough. Energies are electronic, with no zero-point energy unless they say so. The slab is Ti48N48, with its lowest 48 atoms held, in a cell of 1.07 nm² by 25 Å, with a dipole correction. Its k-mesh is 2×2 shifted for structures and 3×3 for energies, which are extrapolated from a Gaussian smearing of 0.2 eV. Each energy had a search for lower electronic states. rev-vdW-DF2's also tested for a magnet, and the other methods have spin only where it found one. Wavenumbers are with the slab held still, so by the reduced mass the stretch of a bond to one of its atoms is too low, by up to about half where that atom is much the lighter. Reactants and products are each at their lowest found, and apart, from runs that aren't among those timed here. Atoms count as bonded within 1.22 times the sum of their covalent radii plus 0.1 Å, and hollows of different stacking aren't told apart.", "search": "The learned potential PET-MAD began 18 scans and 40 guesses with the bonds half made, and refined the lowest, which it also tried at 24 other places. Another learned potential climbed from 32 copies of the lowest tops. DFT tried 3 of the lowest paths, and a lower one may exist. Moves between sites and conformers are taken to be faster than the step. One calculator jumped between all these structures, which is the likely cause of any warning on its trajectory's energy.", "known_errors": ["Against 15 barriers of small molecules on Ru, Rh, Ir and NiAl, derived from measurements (three are those of functionals that match molecular beams, one of them RPBE), the mean absolute error was 0.41 eV (46% of the mean size) in rev-vdW-DF2, 0.50 (55%) in r²SCAN+rVV10, 0.35 (39%) in optB88-vdW and 0.16 (18%) in RPBE. On average rev-vdW-DF2 put the 7 from the gas 0.56 eV (77%) too low, the 5 splittings on the surface 0.29 eV (31%) too low and the 3 recombinations 0.28 eV (22%) too high. In rev-vdW-DF2, 29 differences between them of over 0.2 eV (0.87 on average) were 58% off, and 86% had the right sign. So rev-vdW-DF2 missed our pass mark (0.2 eV and 25%, with differences under 50% off and 85% right in sign). RPBE met it. Trends between faces are barely tested. No measured case had a halogen, a precursor or a large ligand, or was on Mo or a silicide.", "In all 26 whole reactions that were checked against tabulated enthalpies (of metal halides, carbonyls and RuO₄), all four methods put the way from the gaseous precursor to the film too far uphill, by a mean 1.6 to 1.9 eV a molecule (47% to 57% of the mean size). Their spread doesn't show this error, and how it's shared among the steps is unknown.", "A random 162 steps were searched again on PET-MAD alone, about three times as hard and from another seed. In rev-vdW-DF2 its top was over 0.1 eV lower (about 14% of a typical barrier) in 24, and that much higher in 11. Only 10 of the lower ones were converged saddles that lead to the products, and those were at most 0.5 eV lower.", "As a test of the program alone, VASP made r²SCAN+rVV10 single points on the same structures for 1099 steps of smaller fragments without spin. Its barriers differed from our DFT code's by a mean 0.004 eV (0.6% of their mean size), and by at most 0.03."], "outcome": "The top is a saddle that was converged on DFT's forces, with a negative curvature along its mode. DFT relaxations from its two sides gave the structures before and after it. Those could stop at 0.05 eV/Å, so either may be a shelf and no true minimum.", "top_above_the_reactants_eV": {"rev-vdW-DF2": 1.34, "r²SCAN+rVV10": 1.47, "optB88-vdW": 1.34, "RPBE": 1.32, "range": "0.15 eV, 11% of their mean size (0.13 eV without RPBE)"}, "reaction_energy_eV": {"rev-vdW-DF2": -0.07, "r²SCAN+rVV10": -0.06, "optB88-vdW": -0.1, "RPBE": -0.06, "range": "0.04 eV, of values near zero (0.04 eV without RPBE)", "signs": "agree"}, "rates": {"about": "By transition-state theory, at kT/h over the highest in free energy of the top and the two sides, with no tunnelling, diffusion or count of equivalent paths. Where two fragments meet, a constant is per site, and is to be multiplied by both coverages. The adsorbate's atoms vibrate harmonically on a rigid slab, with imaginary modes and those under 50 cm⁻¹ raised to that, which understates the entropy of what is loosely bound.", "°C": [200, 300, 400], "forward": {"rev-vdW-DF2_zero_point_change_to_the_top_eV": -0.01, "rev-vdW-DF2_prefactor_over_the_top_at_300_°C_per_s": "5.6e+12", "log10_rate_constant_per_s": {"rev-vdW-DF2": [-1.4, 1.1, 2.8], "r²SCAN+rVV10": [-2.8, 0.0, 1.9], "optB88-vdW": [-1.3, 1.1, 2.9], "RPBE": [-1.2, 1.3, 3.0], "range": [1.6, 1.3, 1.1], "range_without_RPBE": [1.5, 1.1, 1.0]}}, "backward": {"rev-vdW-DF2_zero_point_change_to_the_top_eV": -0.01, "rev-vdW-DF2_prefactor_over_the_top_at_300_°C_per_s": "7.6e+12", "log10_rate_constant_per_s": {"rev-vdW-DF2": [-2.1, 0.6, 2.4], "r²SCAN+rVV10": [-3.3, -0.5, 1.5], "optB88-vdW": [-2.3, 0.4, 2.3], "RPBE": [-1.7, 0.8, 2.6], "range": [1.6, 1.3, 1.1], "range_without_RPBE": [1.2, 1.1, 0.9]}}}, "in_rev-vdW-DF2": {"apart": {"Ti(NH2)F4*": "Ti to 1 N and 4 Ti; F to 1 Ti (×3); N to 1 Ti", "Ti(NH2)F3*": "Ti to 1 N and 4 Ti; F to 1 Ti (×3); N to 1 Ti", "F*": "F to 1 Ti"}, "along_the_path": {"before": {"eV_against_the_top_on_the_structures_mesh": -1.38, "parting_Ti1–F4_Å": 2.0, "bonded": "Ti to 1 N and 4 Ti; F to 1 Ti (×3); N to 1 Ti"}, "top": {"eV_against_the_top_on_the_structures_mesh": 0.0, "parting_Ti1–F4_Å": 3.32, "bonded": "Ti to 1 N and 4 Ti; F to 1 Ti (×2); F to 2 Ti; N to 1 Ti"}, "after": {"eV_against_the_top_on_the_structures_mesh": -1.32, "parting_Ti1–F4_Å": 4.77, "bonded": "Ti to 1 N and 4 Ti; F to 1 Ti (×4); N to 1 Ti"}}, "at_the_top": {"bonds_to_the_slab_Å": {"Ti1–N(s)": [2.0], "Ti1–Ti(s)": [3.02, 3.04, 3.04, 3.08], "F3–Ti(s)": [2.1], "F4–Ti(s)": [2.11, 2.28], "F5–Ti(s)": [2.08], "N6–Ti(s)": [2.18]}, "own_bonds_Å": {"Ti1–F2": 1.79, "Ti1–F3": 1.95, "Ti1–F5": 1.97, "Ti1–N6": 2.04, "N6–H7": 1.02, "N6–H8": 1.02}, "bader_charge_e": -1.26, "bader_charges_e": {"Ti1": 2.06, "F2": -0.63, "F3": -0.73, "F4": -0.74, "F5": -0.73, "N6": -1.22, "H7": 0.36, "H8": 0.36}, "work_function_eV": {"clean": 3.17, "with_it": 4.33}, "d_band_centre_of_the_bonded_atoms_when_clean_eV": 0.79, "largest_move_of_a_slab_atom_Å": 0.22, "wavenumbers_cm-1": "115i 81 108 121 134 172 198 223 247 258 310 330 350 356 406 467 535 538 674 696 707 1471 3371 3461", "structure_Å": "Ti1 0.00 0.00 2.08; F2 -1.07 -0.30 3.49; F3 -0.30 1.93 2.05; F4 -3.28 0.35 1.67; F5 0.48 -1.91 2.04; N6 2.00 0.39 2.16; H7 2.54 -0.36 2.62; H8 2.23 1.28 2.61; Ti(s) -2.23 -0.42 0.01; Ti(s) -0.43 2.13 -0.04; Ti(s) 2.13 0.40 -0.01; Ti(s) 0.41 -2.16 -0.02; N(s) -0.04 -0.02 0.09; Ti(s) -4.53 1.19 -0.04"}}, "run_times": ["a search for a fragment's poses with the learned potential PET-MAD (104 atoms): 449 s on 16 vCPUs (AMD EPYC).", "a search for a step's saddles with the learned potential PET-MAD (104 atoms): 1,502 s on 16 vCPUs (AMD EPYC).", "rev-vdW-DF2 search for a saddle and its ends in our DFT code, with the learned potential PET-MAD choosing the steps (104 atoms): 2,499 s on 16 vCPUs (Intel Xeon).", "rev-vdW-DF2 relaxation of a slab in our DFT code (96 atoms): 72 s on 16 vCPUs (Intel Xeon).", "rev-vdW-DF2 single point on a slab in our DFT code, with a search for lower electronic states, 3 runs (96 to 104 atoms): 53 to 650 s each on 16 vCPUs (AMD EPYC, Intel Xeon).", "r²SCAN+rVV10 single point on a slab in our DFT code, with a search for lower electronic states, 2 runs (96 to 104 atoms): 141 to 193 s each on 16 vCPUs (AMD EPYC).", "optB88-vdW single point on a slab in our DFT code, with a search for lower electronic states, 2 runs (96 to 104 atoms): 53 to 212 s each on 16 vCPUs (AMD EPYC, Intel Xeon).", "RPBE single point on a slab in our DFT code, with a search for lower electronic states, 2 runs (96 to 104 atoms): 123 to 125 s each on 16 vCPUs (Intel Xeon).", "searches for saddles and their ends with a learned potential, and not DFT (104 atoms): 29 s on one shared H100.", "rev-vdW-DF2 force constants of an adsorbate by finite differences in our DFT code, 2 runs (104 atoms): 432 to 459 s each on 16 vCPUs (AMD EPYC, Intel Xeon)."]}